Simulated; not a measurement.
{"material": "amorphous Sn₇₂Zn₂₈ oxide", "family": "amorphous oxide semiconductors", "design": {"base": "Sn", "second": "Zn", "second_percent": 28, "third": null, "third_percent": 0, "fourth": null, "fourth_percent": 0}, "nominal_atomic_percent": {"O": 63.24, "Sn": 26.47, "Zn": 10.29}, "method": "One cell of this glass, which learned potentials quenched from the melt and DFT then relaxed. One cell's values scatter about the glass's. Springs kept the hot anions from pairing. So fast a quench leaves more disorder than a real glass has, and the composition may really crystallise or unmix. VASP then calculated the cells in r²SCAN+rVV10 at one k-point, without spin. A cell counts as relaxed if no force is over 0.15 eV/Å. A learned potential proposes how the ions follow a strain or a field, and directions in which it slides are pinned. That can leave one cell's modulus a fifth too high. The moduli are Voigt's averages, an upper bound. Neighbours are counted within 1.32 times the cation's usual distance to its three nearest anions, and their means are over the cations. The mean bond length averages each kind of bond's median. The formation energy is from the elements' crystals and molecules, whose runs had their own cutoff and k-meshes, with no correction. The electrons' responses are plain r²SCAN's. ε∞ is from our DFT code, by perturbation theory on a 3×3×3 mesh, with the cells as VASP had relaxed them. The ions' part of κ is VASP's, with Born charges from a finite field at one k-point. The spectrum is VASP's, of independent electrons on a 3×3×3 mesh, with the empty bands raised by HSE06's shift. Tauc's line is fitted where α is 30,000 to 200,000 per cm, and no gap is given where it ends well below the cells' lowest transitions. The index is at 633 nm, from our DFT code's ε∞, with that spectrum's dispersion.", "check_against_measurements": {"summary": "Against measurements on dense films and bulk glasses of oxides and oxynitrides, this method's mean error, and its root-mean-square error in a change, were: density 1% low and 5% (45 cases); Young's modulus 18% low and 21% (29 cases); index 1% high and 3% (34 cases); dielectric constant κ 3% low and 37% (76 cases); Tauc gap 13% low and 23% (31 cases, and 1 with no value). Over amorphous materials of all sorts, they were 1% high and 2% for 50 bond lengths, and 1% high and 13% for 53 coordination numbers. No formation energy or thermal conductivity was compared. Those cases had ε∞ from VASP's finite field at one k-point, so the index and κ with our DFT code's ε∞ haven't been compared with measurements.", "properties": {"density": {"bar": "met", "least_change_taken_as_resolved": "12%"}, "Young's modulus": {"bar": "missed, with an error in a change of 21% (23% among films), against a bar of 11% and 64% for predicting no change", "least_change_taken_as_resolved": "26%"}, "refractive index": {"bar": "missed, with an error in a change of 4.1% among films, against a bar of 3.5% and 19% for predicting no change", "least_change_taken_as_resolved": "7%"}, "dielectric constant κ": {"bar": "missed, with an error in a change of 37% (45% among films), against a bar of 15% and 90% for predicting no change", "least_change_taken_as_resolved": "57%"}, "mean bond length": {"bar": "missed, with an error in a change of 2.7% among films, against a bar of 2% and 22% for predicting no change", "least_change_taken_as_resolved": "4%"}, "mean coordination number": {"bar": "missed, with an error in a change of 13% (15% among films), against a bar of 10% and 69% for predicting no change", "least_change_taken_as_resolved": "17%"}}}, "atoms_in_the_cell": {"O": 62, "Sn": 26, "Zn": 10}, "density_g_per_cm3": 6.442, "youngs_modulus_gpa": 97.428, "mean_coordination": 5.417, "mean_bond_length_angstrom": 2.046, "formation_energy_ev_per_atom": -1.7, "static_dielectric_constant": 16.61, "refractive_index": 2.156, "bulk_modulus_gpa": 111.858, "shear_modulus_gpa": 35.956, "electronic_dielectric_constant": 4.383, "hse06_gap_between_levels_at_gamma_ev": 2.305, "failures": [], "structure_from_the_learned_potential": {"cubic_cell_side_angstrom": 10.712, "positions_angstrom": {"O": [[9.816, 6.269, 8.462], [2.604, 8.018, 3.619], [1.292, 5.375, 5.1], [9.303, 3.44, 9.203], [8.66, 10.486, 1.884], [6.587, 1.286, 3.916], [3.898, 3.213, 8.569], [4.305, 6.246, 9.162], [9.401, 2.061, 4.23], [1.29, 8.145, 9.442], [5.369, 9.616, 3.959], [2.747, 0.195, 7.026], [6.723, 0.428, 6.93], [3.07, 1.941, 0.364], [1.057, 2.916, 2.894], [6.014, 5.032, 7.423], [7.357, 3.006, 6.217], [8.755, 8.952, 7.563], [0.322, 10.437, 5.132], [3.863, 5.078, 6.047], [8.653, 0.632, 9.469], [4.364, 8.688, 7.573], [3.011, 10.083, 9.723], [6.648, 7.573, 6.962], [2.27, 7.244, 6.871], [10.124, 8.335, 3.692], [0.482, 9.805, 7.604], [5.308, 0.623, 9.037], [5.324, 6.817, 1.817], [10.02, 4.425, 6.334], [3.256, 7.965, 0.83], [0.795, 0.078, 2.267], [9.511, 1.34, 6.858], [1.491, 2.547, 5.735], [0.855, 3.046, 0.206], [7.046, 4.41, 1.589], [2.8, 0.337, 4.102], [1.363, 5.096, 8.802], [9.252, 8.129, 10.179], [5.892, 4.315, 3.84], [4.427, 4.405, 0.527], [5.863, 1.603, 1.16], [6.687, 3.156, 9.626], [9.299, 2.68, 1.108], [8.052, 9.742, 4.992], [1.531, 5.517, 0.759], [0.458, 8.004, 1.186], [10.105, 7.138, 5.999], [7.116, 5.914, 9.875], [4.038, 2.301, 3.092], [3.256, 10.4, 1.61], [3.309, 5.205, 2.99], [7.835, 7.54, 1.754], [7.626, 6.8, 4.356], [9.974, 4.821, 3.36], [0.952, 1.939, 8.59], [6.72, 8.534, 9.387], [9.647, 5.442, 0.549], [4.826, 7.211, 5.172], [4.635, 2.155, 5.945], [0.244, 10.625, 10.448], [5.702, 9.653, 1.057]], "Sn": [[2.348, 1.426, 2.353], [2.457, 9.093, 7.973], [2.175, 3.293, 9.493], [1.795, 9.369, 0.464], [6.536, 8.302, 5.02], [4.671, 0.832, 4.458], [8.132, 4.188, 10.663], [0.125, 4.225, 1.658], [5.31, 4.547, 9.304], [4.626, 6.705, 7.194], [4.485, 0.436, 0.116], [0.636, 5.854, 6.993], [0.145, 3.533, 4.721], [5.409, 3.341, 2.091], [3.0, 6.311, 4.605], [10.168, 1.828, 10.092], [0.86, 0.984, 6.696], [8.018, 7.23, 8.463], [9.796, 9.715, 9.082], [9.428, 8.682, 1.843], [3.441, 6.064, 1.245], [6.363, 7.836, 0.457], [7.962, 1.183, 5.468], [9.8, 9.044, 5.74], [5.582, 3.923, 5.764], [0.255, 6.571, 10.167]], "Zn": [[5.97, 9.681, 7.978], [4.115, 1.405, 7.664], [4.132, 8.797, 2.574], [6.829, 0.219, 2.197], [9.586, 6.48, 4.231], [6.836, 5.883, 2.893], [1.457, 9.539, 3.827], [9.829, 1.143, 2.613], [7.07, 1.461, 8.618], [8.923, 3.28, 7.35]]}}, "structure_relaxed_by_dft": {"cubic_cell_side_angstrom": 10.684, "positions_angstrom": {"O": [[9.787, 6.237, 8.434], [2.592, 7.972, 3.607], [1.29, 5.349, 5.063], [9.292, 3.434, 9.185], [8.631, 10.467, 1.872], [6.554, 1.298, 3.907], [3.907, 3.206, 8.548], [4.287, 6.237, 9.164], [9.372, 2.06, 4.225], [1.328, 8.096, 9.424], [5.335, 9.588, 3.978], [2.752, 0.179, 6.985], [6.667, 0.423, 6.885], [3.069, 1.952, 0.369], [1.067, 2.922, 2.889], [5.993, 5.04, 7.404], [7.332, 3.001, 6.219], [8.713, 8.924, 7.525], [0.325, 10.409, 5.123], [3.829, 5.046, 6.044], [8.605, 0.638, 9.46], [4.35, 8.653, 7.579], [2.987, 10.086, 9.691], [6.618, 7.549, 6.945], [2.27, 7.225, 6.859], [10.11, 8.324, 3.68], [0.479, 9.771, 7.604], [5.297, 0.613, 9.019], [5.316, 6.794, 1.816], [9.996, 4.409, 6.318], [3.263, 7.967, 0.828], [0.786, 0.081, 2.245], [9.481, 1.315, 6.856], [1.493, 2.544, 5.718], [0.859, 3.032, 0.208], [7.037, 4.385, 1.597], [2.771, 0.338, 4.106], [1.37, 5.061, 8.764], [9.232, 8.105, 10.135], [5.872, 4.322, 3.846], [4.424, 4.391, 0.515], [5.837, 1.62, 1.158], [6.681, 3.143, 9.595], [9.277, 2.672, 1.11], [8.021, 9.723, 4.964], [1.535, 5.507, 0.744], [0.46, 7.977, 1.176], [10.112, 7.126, 5.986], [7.102, 5.883, 9.841], [4.023, 2.291, 3.102], [3.252, 10.378, 1.616], [3.31, 5.17, 2.941], [7.817, 7.528, 1.744], [7.629, 6.793, 4.353], [9.945, 4.81, 3.336], [0.963, 1.923, 8.563], [6.717, 8.514, 9.366], [9.624, 5.433, 0.545], [4.807, 7.172, 5.151], [4.599, 2.163, 5.942], [0.231, 10.59, 10.419], [5.688, 9.641, 1.067]], "Sn": [[2.34, 1.422, 2.355], [2.445, 9.067, 7.955], [2.183, 3.276, 9.47], [1.789, 9.354, 0.463], [6.512, 8.273, 5.014], [4.644, 0.824, 4.474], [8.115, 4.17, 10.643], [0.14, 4.224, 1.644], [5.312, 4.54, 9.283], [4.573, 6.684, 7.179], [4.476, 0.447, 0.12], [0.646, 5.83, 6.968], [0.142, 3.523, 4.703], [5.375, 3.353, 2.1], [3.005, 6.262, 4.566], [10.147, 1.818, 10.065], [0.869, 0.973, 6.676], [7.991, 7.196, 8.433], [9.733, 9.705, 9.046], [9.411, 8.673, 1.836], [3.441, 6.058, 1.2], [6.338, 7.832, 0.463], [7.93, 1.182, 5.451], [9.76, 9.023, 5.716], [5.563, 3.915, 5.759], [0.251, 6.561, 10.133]], "Zn": [[5.958, 9.651, 7.953], [4.106, 1.393, 7.653], [4.124, 8.776, 2.58], [6.808, 0.239, 2.194], [9.592, 6.457, 4.218], [6.862, 5.862, 2.885], [1.45, 9.495, 3.821], [9.793, 1.164, 2.592], [7.038, 1.459, 8.592], [8.901, 3.273, 7.343]]}}, "run_times": ["r²SCAN response to a field in our DFT code, 4 runs (98 atoms): 26 to 29 s each on one H100."]}